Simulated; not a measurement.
{"formula": "Ba2LaPt", "space_group": "Amm2", "property": "relaxed structure and formation energy", "method": {"name": "r²SCAN+rVV10", "program": "our DFT code", "known_error": "On layered crystals in our tests, it missed measured formation enthalpies by 0.08 eV per atom and volumes by 1.9% on average. Its competing phases and elements may have used any of our builds. Put on one zero, their energies agreed within 0.13 meV per atom in nine of ten, but about one magnetic run in fifty ended in another state."}, "notes": ["A learned potential took the relaxation's first steps, and DFT finished it. No distortion of lower symmetry was looked for, except any that an order of spins or orbitals brings, so the crystal may be unstable against one.", "The values with spin–orbit coupling rest on a further run, with no atom moved and the spins started along c. All the others leave it out. In our tests on six compounds, our DFT code and VASP differed by 0.01 eV per atom on average in the coupling's effect on the formation energy.", "The hull is built from a list of measured and predicted phases of these elements, in the same method. Most of those were relaxed by a learned potential and then loosely by DFT, which in a few left the potential's cell as it was.", "In our tests the cohesive energies of 22 transition metals missed by 0.4 eV per atom on average, and a compound carries its elements' errors in proportion.", "The states at the Fermi level are averaged over about 0.1 eV.", "A label such as Ba1 counts that element's sites, in the structure's order.", "The formation energy is relative to bcc Ba, double hcp La and fcc Pt."], "caution": "Some of these results are doubtful; see the notes after them.", "structure": {"cell": {"a": 4.009, "b": 4.313, "c": 19.721}, "sites": [["Ba", "2a", 0, 0, 0], ["Ba", "2b", 0.5, 0, 0.3112], ["La", "2a", 0, 0, 0.6594], ["Pt", "2b", 0.5, 0, 0.1443]], "relaxed_in": "r²SCAN+rVV10", "before_relaxation": {"source": "a calculated one from the Alexandria database", "space_group": "Amm2", "cell": {"a": 4.093, "b": 4.32, "c": 19.531}, "sites": [["Ba", "2a", 0, 0, 0], ["Ba", "2b", 0.5, 0, 0.315], ["La", "2a", 0, 0, 0.6634], ["Pt", "2b", 0.5, 0, 0.1462]]}}, "values": {"formation_energy_eV_per_atom": -0.522, "energy_above_hull_meV_per_atom": 97, "cohesive_energy_eV_per_atom": 4.22, "band_gap_eV": 0.0, "states_at_fermi_level_per_eV_per_atom": 0.83, "unenhanced_sommerfeld_coefficient_mJ_per_K2_per_mol_of_atoms": 1.95, "density_g_per_cm3": 5.93, "volume_Å3_per_atom": 42.62, "magnetic_order": "ferromagnetic", "kind_of_order_is_decided_in_this_method": false, "net_moment_μB_per_formula_unit": 0.18, "formation_energy_with_spin_orbit_eV_per_atom": -0.499, "band_gap_with_spin_orbit_eV": 0.0, "states_at_fermi_level_with_spin_orbit_per_eV_per_atom": 0.81, "dimensions_of_bonding": 2, "is_polar": true, "nearest_neighbours_Å": {"La–Pt": 2.96, "Ba–Pt": 3.29}, "neighbours": {"Ba1": "2 Pt at 3.48 Å, 2 La at 3.81 Å and 4 Ba (2 at 4.01 and 2 at 4.31 Å)", "Ba2": "1 Pt at 3.29 Å, 2 Ba at 4.01 Å and 4 La at 4.20 Å", "La": "4 Pt at 2.96 Å, 6 Ba (2 at 3.81 and 4 at 4.20 Å) and 2 La at 4.01 Å", "Pt": "4 La at 2.96 Å and 3 Ba (1 at 3.29 and 2 at 3.48 Å)"}, "lowest_mixture_of_other_formulas": [{"formula": "LaPt", "space_group": "Cmcm", "share_of_atoms": 0.5, "formation_energy_eV_per_atom": -1.237, "structure_is_from": "the Materials Project"}, {"formula": "Ba", "share_of_atoms": 0.5}], "energy_above_that_mixture_meV_per_atom": 97}, "notes_on_the_results": {"notes": ["The strongest bonds, judged by their lengths, form layers, and the shortest contact between those is Ba–Ba at 4.75 Å.", "Another structure of this formula, one from Alexandria in space group P4/nmm, lies 74 meV per atom below the crystal. That structure has a formation energy of −0.596 eV per atom and 44.6 Å³ per atom, and is listed with 8 atoms in its primitive cell. On its own mesh of k-points, that structure's gap is zero in r²SCAN+rVV10.", "The magnetic order is undecided, since a rougher run with opposed spins, which are slight within the atomic spheres, ended near or below parallel spins and wasn't followed up. DFT often gives a metal weak moments that the real one lacks, so this one's may not be real."]}, "run_times": {"relaxation_and_ground_state": ["The learned potential PET-MAD, first guess at the structure, which DFT may not use (4 atoms): 12 s on 4 vCPUs (Intel Xeon).", "Our DFT code, r²SCAN+rVV10 single point, 9 runs: from 17 s (4 atoms, 243 k-points, light settings) to 98 s (8 atoms, 98 k-points, spin-polarised, light settings) on 4 vCPUs (Intel Xeon), summing to 7.7 min.", "Our DFT code, r²SCAN+rVV10 single point, 3 runs (8 atoms, spin-polarised, light settings): from 33 s (100 k-points) to 2.0 min (98 k-points) on 16 vCPUs (Intel Xeon), summing to 3.2 min.", "Our DFT code, r²SCAN+rVV10 relaxation, 3 runs (4 atoms): from 35 s (1,248 k-points, 6 steps) to 7.3 min (1,248 k-points, spin-polarised, 4 steps) on 16 vCPUs (Intel Xeon), summing to 8.8 min.", "Our DFT code, r²SCAN+rVV10 single point with band energies (4 atoms, 1,248 k-points, bands at 238 k-points, spin-polarised): 71 s on 16 vCPUs (Intel Xeon).", "Our DFT code, r²SCAN+rVV10 single point with density of states (4 atoms, 800 k-points, spin-polarised): 90 s on 16 vCPUs (Intel Xeon).", "Our DFT code, r²SCAN+rVV10+SOC single point with density of states (4 atoms, 800 k-points): 2.6 min on 16 vCPUs (Intel Xeon).", "Together these used 5.1 vCPU-hours."]}}